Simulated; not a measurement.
{"formula": "RhAu5Zn6", "space_group": "Immm", "property": "orbital make-up of the electronic states", "method": {"name": "r²SCAN, with Löwdin's projections of the states", "program": "our DFT code", "known_error": "In our tests on 61 crystals, our DFT code and VASP agreed within 0.05 eV on a centre and 1 point on a share nine times in ten, but another choice of orbitals often changes a share by 10 to 60% of itself, and typically moves a centre by 0.1 eV, or by 0.3 for an early metal's d and 0.7 for a metal's p."}, "notes": ["Our DFT code projects the states on free atoms' orbitals, made orthogonal by Löwdin's method, and our own script averages over energy, so counts and shares are approximate.", "A shell's centre is the mean energy of the middle 80% of its filled states, over all its element's atoms, and its marks are the means around their 10% and 90% points. Its count includes its share of the bonds, so a formally empty shell has one too.", "In our tests against measurement (in arXiv:1505.05245 and arXiv:2007.11150), r²SCAN put the d states of Zn and Cd 1.6 to 3.2 eV too high.", "Energies are from the Fermi level, and states are counted down to −12 eV, or −17 for Zn 3d. A shell may have gaps between its marks, so its centre is a mean and needn't be a level. Weight in a distant band can pull a mark far out, and the centre too.", "Densities of states are of both spins, and are converged to about 5%, except beside narrow peaks and in dips. Those at the Fermi level are averaged over about 0.1 eV, so beside a steep edge they take in its tail.", "These states are calculated without spin–orbit coupling, which would split Au 5d."], "caution": "Some of these results are doubtful; see the notes after them.", "values": {"filled_shells": {"Rh 4d": {"electrons_per_atom": 8.8, "centre_eV": -2.19, "lower_mark_eV": -4.8, "upper_mark_eV": -0.9}, "Au 5d": {"electrons_per_atom": 9.8, "centre_eV": -5.16, "lower_mark_eV": -7.3, "upper_mark_eV": -3.6}, "Zn 3d": {"electrons_per_atom": 10.0, "centre_eV": -7.78, "lower_mark_eV": -8.2, "upper_mark_eV": -6.7}}, "states_at_the_fermi_level_per_eV_per_atom": 0.32, "mean_states_per_eV_per_atom_in_ranges_from_the_fermi_level": {"−1.5 to 0 eV": 0.34, "−0.3 to 0 eV": 0.33, "0 to 0.3 eV": 0.29, "0 to 1.5 eV": 0.24}, "shares_at_the_fermi_level_percent": {"Rh 4d": 21, "Au 5d": 9, "Zn 3d": 1, "the rest": 69}, "states_at_the_fermi_level_per_eV_per_atom_of_its_element": {"Rh 4d": 0.8, "Au 5d": 0.071, "Zn 3d": 0.007}}, "structure": {"cell": {"a": 4.464, "b": 6.068, "c": 13.473}, "sites": [["Rh", "2a", 0, 0, 0], ["Au", "2d", 0.5, 0, 0.5], ["Au", "4i", 0, 0, 0.3312], ["Au", "4j", 0.5, 0, 0.1689], ["Zn", "4h", 0, 0.2627, 0.5], ["Zn", "8l", 0, 0.244, 0.1608]], "relaxed_in": "r²SCAN", "starting_structure": "a calculated one from the Alexandria database"}, "ground_state": {"method": "r²SCAN", "program": "our DFT code", "energy_above_hull_meV_per_atom": 29, "magnetic_order": "none"}, "notes_on_the_results": {"notes": ["Within 1.5 eV of the Fermi level the density of states, per eV and atom and averaged over about 0.1 eV, is highest (0.42) at −1.35 eV. Within 1.5 eV of the Fermi level it is lowest (0.21) at the upper end of that range.", "The rest of the states lies in shells that aren't named, such as most elements' outer s, or in no orbital, as between the atoms. At the Fermi level it is so large that the named shells are a poor description. Most metals' empty p shells aren't projected on, so their neighbours' counts and shares take in part of that weight."]}, "run_times": {"this_property": ["Our DFT code, r²SCAN single point with density of states (12 atoms, 9×9×9 k-mesh, 16×16×16 k-mesh for the density of states): 58 s on 16 vCPUs (AMD EPYC)."]}}